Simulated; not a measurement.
{"property": "XPS core-level shifts at a defect", "host": "quartz-type GeO₂", "formula": "GeO2", "space_group": "P3_121", "defect": "Hf on a site of Ge next to a vacancy of O", "symbol": "Hf_Ge–v_O(+2)", "charge": 2, "series": ["Core-level shifts of Hf in quartz-type GeO₂", "Core-level shifts of the host's atoms around a guest on a site of Ge next to a vacancy of O in quartz-type GeO₂"], "method": "Every value is calculated by DFT, and not measured, in the plane-wave PAW program VASP 6.6.1. The cell has 126 sites, on a lattice from r²SCAN in our DFT code, with one mean-value k-point, a cutoff of 410 eV, a finer grid for the density than usual and the PAW files Ge_d_GW, Hf_sv_GW and O. The start is the lowest state of this charge in an earlier search of many sites, shapes and spins, in r²SCAN and HSE06. Its relaxation is in the meta-GGA r²SCAN, as a closed shell. That state's bonds, charges and core levels are used to choose at most three atoms, within 5.5 Å of the defect. On that structure, r²SCAN, the screened hybrid HSE06 and the GGA PBEsol give each one's binding energy as the difference of two total energies (ΔSCF), without and with a whole core hole. Its electron leaves the cell, the valence electrons relax, and the atoms and the other core electrons are held. The hole has no spin, and there is no spin–orbit coupling. Such an energy holds a constant of the PAW file, so only its shift is given, from a reference in the same supercell. Our own code aligns each cell with the perfect one by its far atoms' core levels, and takes out the potential of a charged defect's images, as Kumagai and Oba's point charges (Phys. Rev. B 89, 195205) in the crystal's calculated static permittivity. Bader charges are from critic2, with the smooth valence density summed in the whole density's basins, so they can differ from all-electron ones. The warm-ups start from neutral atoms' density, which in a charged cell draws a harmless warning from VASP's mixer (BRMIX).", "definitions": "A positive shift is to a higher binding energy. It's that between two peaks of one sample, with one Fermi level, in the limit of few defects. A defect that moves the Fermi level also moves all the peaks together, which isn't counted. A charged defect's own potential is counted, with no screening by free carriers or by a nearby defect of the other sign. The initial-state part is from the Kohn–Sham core level in the ground state, and the screening part is the rest, which is negative where the electrons screen the hole better than at the reference. The final state is the one that an SCF with a closed shell reached, and there are no satellites, widths or intensities. Few atoms lie beside a dilute defect, so a shift doesn't show that its peak could be seen. A small v is a vacancy.", "lab_check": "This method missed its lab check, whose mark was a mean miss of 25%. On 36 shifts of a host's atom with one or two known bonds changed, r²SCAN's mean miss was 0.63 eV, or 56% of the measured shifts' mean size (59% in HSE06 and 52% in PBEsol). Of the 34 that were measured at 0.3 eV or more, it gave 33 the right sign and 1 almost no shift, but it gave the smaller shift of Si–H in silicon the wrong sign. All are lines of O, C, Si, Ge or As, so no metal's line was checked, and none was measured at a lone defect in a bulk crystal. They are of the same bond at a surface, at an interface or in a film, where its strain, screening and charge differ. Our shift was too large in 13 of the 14 where our defect was charged (mostly O–H), and too small in 15 of the 22 where it was neutral. On 6 shifts between two forms of a guest, mostly in heavily doped or implanted samples, r²SCAN's mean miss was 2.55 eV (89%), with every sign right. Most of that miss is from two shifts in SiO₂ between forms of opposite charge, which it made about 2.5 times too large.", "known_error": "In our tests in r²SCAN, a cell about twice as large moved 35 shifts at 16 charged defects by a mean 0.02 eV (1.5% of their mean size) and at most 0.08, and 12 shifts at 6 neutral ones by a mean 0.04 eV (6%) and at most 0.15, at a deep defect in silicon. A cutoff of 600 eV with harder PAW files for the light elements moved 20 shifts by a mean 0.01 eV (0.7%). Like atoms' core levels in the perfect cells differ by up to 0.04 eV, and mostly by under 0.01, so a shift of under 0.1 eV means little. Searching 61 defects again, with three times the random moves, found a lower state at 7 of their 183 stable charges (4%).", "notes": ["In our tests on a few gas molecules, this PAW file for Hf, with its frozen core, made Hf 4f shifts from the HfO₂ molecule's line about 0.3 eV (19%) larger than all-electron ΔSCF's in PySCF."], "lines": [{"line": "Hf 4f", "atom": "Hf2", "which": "the defect's own Hf", "neighbours_in_r²SCAN": "6 O at 1.89 to 2.65 Å", "Bader_charge_in_r²SCAN_e": 2.61, "against": "the line of Hf_Ge(0) in the same crystal", "shift_eV": {"r²SCAN": 1.42, "HSE06": 1.42, "PBEsol": 1.36}, "agreement_between_methods": "The three methods agree on the sign. They span 0.06 eV, or 4% of their mean size.", "parts_in_r²SCAN_eV": {"initial_state": 1.47, "screening": -0.05}, "alignment_and_images_included_in_r²SCAN_eV": 0.87, "reference_sites_in_r²SCAN": [{"neighbours": "4 O at 1.94 Å", "Bader_charge_e": 2.58}]}, {"line": "O 1s", "atom": "O7", "which": "the O whose bonds the defect changes most, or one of several such, which is on or near a site of its own, 1.9 Å from the nearest part of the defect", "neighbours_in_r²SCAN": "1 Ge at 1.74 Å and 1 Hf at 1.97 Å", "Bader_charge_in_r²SCAN_e": -1.19, "against": "the line of O in the perfect crystal", "shift_eV": {"r²SCAN": 0.24, "HSE06": 0.23, "PBEsol": 0.29}, "agreement_between_methods": "The three methods agree on the sign. They span 0.06 eV, or 24% of their mean size.", "parts_in_r²SCAN_eV": {"initial_state": 0.43, "screening": -0.19}, "alignment_and_images_included_in_r²SCAN_eV": 0.96, "reference_sites_in_r²SCAN": [{"neighbours": "2 Ge at 1.75 to 1.76 Å", "Bader_charge_e": -1.26}]}, {"line": "O 1s", "atom": "O9", "which": "of the O at and around the defect, the one with the largest initial-state shift, which is on or near a site of its own, 1.9 Å from the nearest part of the defect", "neighbours_in_r²SCAN": "3 Ge at 1.87 to 1.93 Å", "Bader_charge_in_r²SCAN_e": -1.28, "against": "the line of O in the perfect crystal", "shift_eV": {"r²SCAN": 2.38, "HSE06": 2.44, "PBEsol": 2.3}, "agreement_between_methods": "The three methods agree on the sign. They span 0.14 eV, or 6% of their mean size.", "parts_in_r²SCAN_eV": {"initial_state": 2.69, "screening": -0.31}, "alignment_and_images_included_in_r²SCAN_eV": 0.87, "reference_sites_in_r²SCAN": [{"neighbours": "2 Ge at 1.75 to 1.76 Å", "Bader_charge_e": -1.26}]}], "structure_in_r²SCAN": {"shape": "One Ge lies between the sites, with 4 O at 1.72 to 1.93 Å. One Hf lies between the sites, with 6 O at 1.89 to 2.65 Å. A 4-fold site of Ge is empty, 4.41 Å from the Ge and 1.49 Å from the Hf. A 2-fold site of O is empty, 3.01 Å from the Ge and 3.23 Å from the Hf. A 4-fold site of Ge is empty, 1.28 Å from the Ge and 4.52 Å from the Hf. Those two atoms are 5.72 Å apart.", "largest_force_eV_per_Å": 0.03, "triplet_above_the_closed_shell_at_this_structure_and_k_point_eV": 4.3, "nearest_and_most_shifted_atoms": {"columns": "atom, x, y and z (Å from the defect's middle), Bader charge (e), and initial-state shift (eV; Ge 2p, Hf 4f and O 1s) from its own site in the perfect crystal, or for one of the defect's own atoms from its reference", "rows": ["Ge1 2.117 0.538 1.825 +2.48 +1.64", "Hf2 -2.588 0.117 -1.401 +2.61 +1.47", "O3 3.075 0.623 0.403 -1.27 +1.17", "O4 0.927 1.786 1.732 -1.22 +1.22", "O5 1.309 -0.897 2.366 -1.23 +1.33", "O6 -1.966 -1.746 -1.502 -1.20 +0.33", "O7 -2.192 0.479 0.490 -1.19 +0.43", "O8 -1.323 1.007 -2.492 -1.25 +0.18", "O9 3.517 0.776 3.135 -1.28 +2.69", "O10 -4.505 -0.321 -0.361 -1.31 +1.55", "O11 -3.710 -0.795 -3.195 -1.31 +1.65", "O12 -4.068 2.309 -1.617 -1.29 +1.57", "Ge13 -3.730 0.195 1.251 +2.47 +1.04", "Ge14 -2.838 -2.389 -2.867 +2.47 +0.97", "O15 1.037 -0.859 -3.309 -1.25 +0.72", "O16 2.967 -1.750 -1.335 -1.25 +0.85", "Ge17 4.740 2.127 2.727 +2.50 +1.45", "Ge18 3.736 -0.279 4.699 +2.50 +1.41"]}, "references": {"Hf_Ge(0)": "One Hf lies on a 4-fold site of Ge, with 4 O at 1.94 Å."}, "primitive_cell_Å": ["4.9873 0.0000 0.0000", "-2.4936 4.3191 0.0000", "0.0000 0.0000 5.6746"], "supercell_matrix": [[0, 1, -2], [2, -1, 0], [-3, -2, 0]], "nearest_image_Å": 12.4}, "run_times": ["r²SCAN relaxation in VASP, with core levels and a triplet's single point, 2 runs (125 to 126 atoms): 1,304 to 1,334 s each on 16 vCPUs (AMD EPYC).", "r²SCAN relaxation of the perfect cell in VASP, with core levels (126 atoms): 855 s on 16 vCPUs (AMD EPYC).", "r²SCAN single point in VASP, and its Bader charges in critic2, 3 runs (125 to 126 atoms): 493 to 570 s each on 16 vCPUs (AMD EPYC).", "r²SCAN single points without a core hole and with each, in VASP, from a semilocal warm-up, 3 runs (125 to 126 atoms): 599 to 952 s each on 16 vCPUs (AMD EPYC).", "HSE06 single point without a core hole, in VASP, from a semilocal warm-up, 3 runs (125 to 126 atoms): 1,327 to 1,897 s each on 16 vCPUs (AMD EPYC).", "HSE06 single point with a core hole, in VASP, from a semilocal warm-up, 5 runs (125 to 126 atoms): 1,182 to 1,686 s each on 16 vCPUs (AMD EPYC).", "PBEsol single points without a core hole and with each, in VASP, from a semilocal warm-up, 3 runs (125 to 126 atoms): 282 to 653 s each on 16 vCPUs (AMD EPYC, Intel Xeon).", "PBEsol single point without a core hole, in VASP, from a semilocal warm-up (126 atoms): 123 s on 16 vCPUs (AMD EPYC)."]}